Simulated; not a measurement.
{"formula": "YTa3O9", "space_group": "P1", "property": "effective masses", "method": {"name": "r²SCAN without spin–orbit coupling or phonons, as the bare bands' conductivity masses, averaged over each edge's carriers at 300 K", "program": "The DFT code and BoltzTraP2 26.3.1", "known_error": "We have no test on bands as narrow as its holes', whose masses depend strongly on the functional, and whose real carriers often hop as small polarons, while in our tests the electrons' masses of 12 semiconductors were 8% off HSE06's."}, "notes": ["A carrier's mass is the harmonic mean over directions.", "The distance to the next band is the least at one k-point, among the states within 0.1 eV of the edge.", "Spin–orbit coupling on its heavy atoms can change the masses markedly.", "Coordinates of k are in the reciprocal axes of the conventional cell.", "The remaining notes are on the crystal's structure and ground state.", "In a wide-gap oxide of Ti, V, Nb, Ta, Mo or W, the gap in r²SCAN is typically 0 to 15% below the measured edge of absorption, by our tests."], "caution": "The crystal's structure or ground state is in some doubt; see the notes after the results.", "structure": {"cell": {"a": 5.415, "b": 8.718, "c": 8.772, "alpha": 66.35, "beta": 72.02, "gamma": 72.33}, "sites": [["Y", "1a", 0, 0, 0], ["Y", "1a", 0.3315, 0.3256, 0.0008], ["Ta", "1a", 0.0809, 0.6015, 0.2539], ["Ta", "1a", 0.2448, 0.77, 0.7521], ["Ta", "1a", 0.4, 0.9308, 0.2701], ["Ta", "1a", 0.5833, 0.1103, 0.737], ["Ta", "1a", 0.7252, 0.2799, 0.2524], ["Ta", "1a", 0.8971, 0.452, 0.741], ["O", "1a", 0.011, 0.5223, 0.5004], ["O", "1a", 0.0637, 0.1196, 0.1872], ["O", "1a", 0.1182, 0.5656, 0.7926], ["O", "1a", 0.1219, 0.7132, 0.0014], ["O", "1a", 0.1896, 0.2438, 0.8113], ["O", "1a", 0.2336, 0.8036, 0.2113], ["O", "1a", 0.2676, 0.8567, 0.5075], ["O", "1a", 0.3841, 0.9445, 0.7834], ["O", "1a", 0.4327, 0.4721, 0.2425], ["O", "1a", 0.4975, 0.1366, 0.2618], ["O", "1a", 0.5501, 0.0528, 0.0021], ["O", "1a", 0.5971, 0.6412, 0.7435], ["O", "1a", 0.6628, 0.1905, 0.4962], ["O", "1a", 0.6677, 0.3165, 0.741], ["O", "1a", 0.7405, 0.3536, 0.999], ["O", "1a", 0.7431, 0.7902, 0.2576], ["O", "1a", 0.9167, 0.9646, 0.7592], ["O", "1a", 0.9763, 0.425, 0.2169]], "relaxed_in": "r²SCAN", "starting_structure": "a calculated one from the Alexandria database"}, "values": {"electron_mass_mₑ": 0.78, "electron_masses_by_direction_mₑ": {"along b": 0.51, "at 12° from the normal to the bc plane": 0.55, "normal to the ab plane": 12}, "electron_density_of_states_mass_mₑ": 1.3, "effective_density_of_conduction_states_at_300_K_per_cm3": 3.5e+19, "conduction_bottom_at": "Γ", "distance_to_the_next_conduction_band_eV": 0.07, "hole_mass_mₑ": 7.6, "hole_masses_by_direction_mₑ": {"at 16° from c": 5.8, "at 10° from b": 7.4, "at 9° from the normal to the bc plane": 12}, "hole_density_of_states_mass_mₑ": 12, "effective_density_of_valence_states_at_300_K_per_cm3": 1.1e+21, "valence_top_at": "zone-boundary point k = (0.5, 0, 0.5)", "distance_to_the_next_valence_band_eV": 0.04}, "ground_state": {"method": "r²SCAN", "program": "dft", "energy_above_hull_meV_per_atom": 46, "magnetic_order": "none"}, "notes_on_the_results": {"notes": ["The valence band comes within 0.02 eV of its top at Γ too.", "The remaining notes are on the crystal's structure and ground state.", "Another structure of this formula, one from the Materials Project in space group P2_1/m, lies 45 meV per atom below the crystal."]}, "run_times": {"this_property": ["r²SCAN single point with band energies, 6 runs (26 atoms, 36 k-points): from 18 s (bands at 1 k-point) to 68 s (bands at 320 k-points) on 16 vCPUs (AMD EPYC), summing to 5.2 min.", "BoltzTraP2, band interpolation and Boltzmann transport (26 atoms, 10 bands, 631 irreducible k-points): 10 s on 4 vCPUs (Intel Xeon).", "Together these used 85 vCPU-minutes."]}}